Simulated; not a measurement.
{"formula": "MnSb2O6", "space_group": "P-31m", "property": "surface energy and band edges", "of": {"face": "(1 0 -1 1)", "termination": "O, with O at 0.33 Å and Sb at 0.67 Å beneath it as cut"}, "method": {"name": "r²SCAN+U (U = 1.7 eV on Mn) on a slab, with HSE06 for the band edges that are marked so", "program": "dft", "known_error": "Magnets with a gap are untested, and on ten faces of other crystals ionisation energies were on average 0.8 eV too low in r²SCAN and 0.4 eV off in HSE06, and up to 1.7 and 1.1 too low. No slab in those tests had a U."}, "notes": ["The slab was started in the crystal's magnetic order, and no other was tried at the face.", "The band edges are the crystal's own, and leave out the face's states in the gap.", "The moments are sizes, for each element's outermost atoms, however deep those lie. Each is within a sphere whose radius is about 0.4 of its atom's shortest bond, so a change in that bond at the face changes the value by that alone.", "The cut breaks 5.9 Mn–O (2.25 Å) and 5.9 Sb–O (1.99 Å) bonds per nm², for the two new faces together.", "With a U, the d or f electrons at a face may have several states, and no other was sought.", "The slab is bare and stoichiometric. A learned potential (PET-OMat) chose its cut and starting positions, from which r²SCAN+U relaxed it, with its middle held. A reconstruction may have been missed.", "The values leave out spin–orbit coupling.", "The remaining notes are on the crystal's structure and ground state.", "A real form can lie above another if it is made at high pressure or temperature. DFT can also misrank two forms, as r²SCAN puts rutile above anatase, and hcp Co above bcc.", "In our tests on oxides of divalent Mn or Ni, the gap in r²SCAN with a U was mostly too narrow, by up to 1.8 eV.", "r²SCAN+U can choose the wrong magnetic order, or give one to a crystal that really has none."], "caution": "The crystal's structure or ground state is in some doubt; see the notes after the results.", "structure": {"cell": {"a": 5.219, "c": 4.66}, "sites": [["Mn", "1a", 0, 0, 0], ["Sb", "2d", "1/3", "2/3", 0.5], ["O", "6k", 0.3576, 0, 0.2698]], "relaxed_in": "r²SCAN+U (U = 1.7 eV on Mn)", "starting_structure": "a measured one from the Crystallography Open Database", "slab": {"atoms": 108, "thickness_A": 19.5, "surface_cell": {"a": 5.22, "b": 12.98, "gamma": 90.0}}}, "values": {"surface_energy_J_per_m2": 1.08, "ionisation_energy_eV": 7.27, "electron_affinity_eV": 5.2, "ionisation_energy_hse06_eV": 7.92, "electron_affinity_hse06_eV": 4.93, "gap_at_face_eV": 1.74, "filled_surface_states_above_valence_top_eV": 0.32, "tensile_surface_stress_averaged_over_directions_N_per_m": 1.3, "outer_atoms_move_out_from_slab_middle_A": {"O": -0.02}, "moment_within_spheres_of_topmost_atoms_μB": {"Mn": 4.17}, "their_moment_within_spheres_in_the_crystal_μB": {"Mn": 4.37}}, "ground_state": {"method": "r²SCAN+U", "program": "dft", "energy_above_hull_meV_per_atom": 27, "magnetic_order": "antiferromagnetic"}, "notes_on_the_results": {"notes": ["The remaining notes are on the crystal's structure and ground state.", "The crystal lies 27 meV per atom above another structure of this formula, a measured one (COD 1530956) in space group P321.", "In rougher runs, whose k-points may differ, another magnetic order has nearly the lowest one's energy, and a gap in r²SCAN+U that is about 0.3 eV narrower."]}, "run_times": {"this_property": ["The learned potential PET-OMat, first guess at the structure, which DFT may not use (18 atoms): 11 s on 4 vCPUs (AMD EPYC).", "The learned potential PET-OMat, screening and relaxations of candidate slabs, 4 runs: from 2.3 min (at most 96 atoms, 1 face) to 5.2 min (at most 200 atoms, 4 faces) on 16 vCPUs, summing to 15 min.", "r²SCAN+U relaxation in a fixed cell, 6 runs (spin-polarised, cell with vacuum): from 68 s (90 atoms, 4 k-points, 4 steps) to 3.1 min (144 atoms, 4 k-points, 5 steps) on 16 vCPUs (AMD EPYC), summing to 9.9 min.", "r²SCAN+U single point, 10 runs (spin-polarised): from 14 s (36 atoms, 36 k-points) to 1.7 min (144 atoms, 4 k-points, cell with vacuum) on 16 vCPUs (AMD EPYC), summing to 8.6 min.", "r²SCAN+U single point, 2 runs (18 atoms, spin-polarised): 23 s (48 k-points) and 28 s (64 k-points) on 4 vCPUs (AMD EPYC).", "r²SCAN+U single point with band energies, 3 runs (spin-polarised, cell with vacuum): from 3.1 min (108 atoms, 12 k-points, bands at 18 k-points) to 4.5 min (144 atoms, 4 k-points, bands at 14 k-points) on 16 vCPUs (AMD EPYC), summing to 12 min.", "r²SCAN+U single point with band energies (18 atoms, 48 k-points, bands at 1 k-point, spin-polarised): 16 s on 4 vCPUs (AMD EPYC).", "HSE06 single point (18 atoms, 48 k-points, spin-polarised): 16 s on 16 vCPUs (AMD EPYC).", "HSE06 single point, unfinished (72 atoms, 6 k-points, spin-polarised, cell with vacuum): 5.0 h on 16 vCPUs (AMD EPYC).", "HSE06 single point (72 atoms, 3 k-points, spin-polarised, cell with vacuum): 61 min on 16 vCPUs (AMD EPYC).", "HSE06 single point (90 atoms, 3 k-points, spin-polarised, cell with vacuum): 82 min on 32 vCPUs (AMD EPYC).", "Together these used 152 vCPU-hours.", "These runs were for 3 cuts of its faces together."]}}